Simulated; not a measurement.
{"material": "amorphous Al₄₈Si₃₆P₁₆ oxide", "family": "silicate glasses and oxynitrides", "design": {"base": "Al", "second": "P", "second_percent": 16, "third": "Si", "third_percent": 36, "fourth": null, "fourth_percent": 0, "nitrogen": 0}, "nominal_atomic_percent": {"Al": 16.9, "O": 64.79, "P": 5.63, "Si": 12.68}, "method": "The learned potential PET-MAD-S 1.6 cooled 6 melts of about 98 atoms (starting temperature 3600 to 4100 K) at 79 to 91 K/ps, with its pressure corrected to DFT's, to 45% of their starting temperature, and then to 300 K in a few ps. r²SCAN+rVV10 then relaxed each glass's atoms and volume at 0 K. Springs kept the hot anions from pairing. So fast a quench leaves more disorder than a real glass has, and the composition may really crystallise or unmix. VASP then calculated the cells in r²SCAN+rVV10 at one k-point, without spin. A cell counts as relaxed if no force is over 0.15 eV/Å. A learned potential proposes how the ions follow a strain or a field, and directions in which it slides are pinned. That can leave one cell's modulus a fifth too high. The moduli are Voigt's averages, an upper bound. Neighbours are counted within 1.32 times the cation's usual distance to its three nearest anions, and their means are over the cations. The mean bond length averages each kind of bond's median. The formation energy is from the elements' crystals and molecules, whose runs had their own cutoff and k-meshes, with no correction. The electrons' responses are plain r²SCAN's. The spectrum is of independent electrons on a finer mesh, with the empty bands raised by HSE06's shift. Tauc's line is fitted where α is 30,000 to 200,000 per cm, and no gap is given where it ends well below the cells' lowest transitions. The index is at 633 nm, from ε∞ in a finite field, with that spectrum's dispersion.", "check_against_measurements": {"summary": "Against measurements on dense films and bulk glasses of oxides and oxynitrides, this method's mean error, and its root-mean-square error in a change, were: density 1% low and 5% (45 cases); Young's modulus 18% low and 21% (29 cases); index 1% high and 3% (34 cases); dielectric constant κ 3% low and 37% (76 cases); Tauc gap 13% low and 23% (31 cases, and 1 with no value). Over amorphous materials of all sorts, they were 1% high and 2% for 50 bond lengths, and 1% high and 13% for 53 coordination numbers. No formation energy or thermal conductivity was compared.", "properties": {"density": {"bar": "met", "least_change_taken_as_resolved": "12%"}, "Young's modulus": {"bar": "missed, with an error in a change of 21% (23% among films), against a bar of 11% and 64% for predicting no change", "least_change_taken_as_resolved": "26%"}, "refractive index": {"bar": "missed, with an error in a change of 4.1% among films, against a bar of 3.5% and 19% for predicting no change", "least_change_taken_as_resolved": "7%"}, "dielectric constant κ": {"bar": "missed, with an error in a change of 37% (45% among films), against a bar of 15% and 90% for predicting no change", "least_change_taken_as_resolved": "57%"}, "Tauc gap": {"bar": "missed, with an error in a change of 23%, against a bar of 9% and 39% for predicting no change", "least_change_taken_as_resolved": "26%"}, "mean bond length": {"bar": "missed, with an error in a change of 2.7% among films, against a bar of 2% and 22% for predicting no change", "least_change_taken_as_resolved": "4%"}, "mean coordination number": {"bar": "missed, with an error in a change of 13% (15% among films), against a bar of 10% and 69% for predicting no change", "least_change_taken_as_resolved": "17%"}}}, "density_g_per_cm3": {"mean": 2.526, "standard_error": 0.047, "cells": 6}, "youngs_modulus_gpa": {"mean": 79.404, "standard_error": 2.735, "cells": 6}, "refractive_index": {"mean": 1.524, "standard_error": 0.013, "cells": 4}, "static_dielectric_constant": {"mean": 4.89, "standard_error": 0.216, "cells": 4}, "tauc_gap_ev": {"mean": 6.589, "standard_error": 0.072, "cells": 4}, "mean_coordination": {"mean": 4.111, "standard_error": 0.036, "cells": 6}, "mean_bond_length_angstrom": {"mean": 1.681, "standard_error": 0.005, "cells": 6}, "formation_energy_ev_per_atom": {"mean": -2.952, "standard_error": 0.011, "cells": 6}, "reuss_lower_bound_on_youngs_modulus_gpa": 70.709, "neighbours": {"Al": {"O": {"number": 4.202, "median_distance_angstrom": 1.775}}, "O": {"Al": {"number": 1.092, "median_distance_angstrom": 1.775}, "P": {"number": 0.346, "median_distance_angstrom": 1.525}, "Si": {"number": 0.795, "median_distance_angstrom": 1.619}}, "P": {"O": {"number": 4.0, "median_distance_angstrom": 1.525}}, "Si": {"O": {"number": 4.04, "median_distance_angstrom": 1.619}}}, "spectrum": {"note": "Near and below the gap it includes the defect states that so fast a quench leaves.", "photon_energy_ev": [5.6, 6.1, 6.6, 7.1, 7.6, 8.1, 8.6, 9.1, 9.6], "epsilon_2": [0.002, 0.008, 0.033, 0.079, 0.145, 0.283, 0.435, 0.613, 0.877]}, "notes_on_the_results": {"remarks": ["Cell 1's response to a field is kept, but is doubtful. ", "HSE06's highest filled and lowest empty levels at Γ, which may be a defect's, lie 5.77, 5.34, 5.84, 5.99 eV apart in the cells. It puts the six levels on each side of the gap 1.15 eV further apart, on average, than r²SCAN does.", "Tauc's line is fitted to the cells' mean r²SCAN spectrum of independent electrons, raised by that much, where α is 30,000 to 200,000 cm⁻¹. α first reaches 10,000 cm⁻¹ at 6.90 eV and 100,000 cm⁻¹ at 8.55 eV.", "The cells' own indices are 1.493, 1.559, 1.522, 1.523, and those cells' mean density is 2.488 g/cm³."]}, "run_times": ["melt and quench on the learned potential PET-MAD-S 1.6 (with VASP's single points, to correct its pressure), 6 runs (97 to 99 atoms): 7,129 to 7,896 s each on 4 vCPUs (AMD EPYC).", "r²SCAN+rVV10 relaxation in VASP, 6 runs (97 to 99 atoms): 225 to 375 s each on 16 vCPUs (AMD EPYC, Intel Xeon).", "r²SCAN response to a field in VASP, 4 runs (97 to 99 atoms): 854 to 1,425 s each on 16 vCPUs (AMD EPYC, Intel Xeon).", "r²SCAN response to a field in VASP (again, by damped steps, as the Born charges had missed their sum rule), with no result: 2,753 s on 16 vCPUs (AMD EPYC).", "r²SCAN+rVV10 force constants in VASP, 4 runs (97 to 99 atoms): 563 to 688 s each on 16 vCPUs (AMD EPYC).", "r²SCAN+rVV10 elastic constants in VASP, 6 runs (97 to 99 atoms): 648 to 1,205 s each on 16 vCPUs (AMD EPYC, Intel Xeon).", "HSE06 levels in VASP, 4 runs (97 to 99 atoms): 104 to 524 s each on 16 vCPUs (AMD EPYC).", "r²SCAN optical spectrum in VASP, 4 runs (97 to 99 atoms): 516 to 707 s each on 16 vCPUs (AMD EPYC).", "r²SCAN response to a field in VASP (again, by damped steps, as the Born charges had missed their sum rule) (97 atoms): 1,667 s on 16 vCPUs (AMD EPYC)."]}